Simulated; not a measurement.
{"formula": "UO2F2", "space_group": "R-3m", "property": "electric field gradients and quadrupole couplings", "method": {"name": "r²SCAN+rVV10", "program": "dft", "known_error": "In our tests on 74 crystals, 83 quadrupole couplings of various elements lay typically 10% from the measured ones, and within 25% four times in five, though small ones can be far off."}, "notes": ["The gradients are for atoms at rest. Vzz is the tensor's principal value of largest size. A coupling is the size of eQVzz/h, for the isotope's tabulated quadrupole moment Q (Stone, IAEA, INDC(NDS)-0833, 2021). The gradients are calculated with harder PAW data than usual, which can change the gradients at elements other than U by about a tenth.", "Spin–orbit coupling is left out, which can move the gradients at and beside U. In our tests it moved some heavy elements' by next to nothing, and Bi's in Bi₂Se₃ by over half.", "The remaining notes are on the crystal's structure and ground state.", "Where empty 5f levels set the gap, that in r²SCAN+rVV10 can be far narrower than a hybrid functional's, and we haven't tested it against measurement.", "With spin–orbit coupling a gap in r²SCAN+rVV10 is usually too narrow, so it needn't be nearer the real one than the gap without."], "caution": "The crystal's structure or ground state is in some doubt; see the notes after the results.", "values": {"sites": {"U": {"Vzz_1e21_V_per_m2": 91.5, "asymmetry": 0.0, "Vzz_axis": "along c (towards a neighbouring O)"}, "O": {"Vzz_1e21_V_per_m2": -0.39, "asymmetry": 0.0, "isotope": "17O", "quadrupole_coupling_size_MHz": 0.238, "highest_NQR_line_MHz": 0.072}, "F": {"Vzz_1e21_V_per_m2": -5.49, "asymmetry": 0.0}}}, "structure": {"cell": {"a": 4.208, "c": 14.994}, "sites": [["U", "3a", 0, 0, 0], ["O", "6c", 0, 0, 0.1166], ["F", "6c", 0, 0, 0.3361]], "relaxed_in": "r²SCAN+rVV10", "starting_structure": "a calculated one from the Materials Project"}, "ground_state": {"method": "r²SCAN+rVV10", "program": "dft", "energy_above_hull_meV_per_atom": 0, "magnetic_order": "none"}, "notes_on_the_results": {"notes": ["The remaining notes are on the crystal's structure and ground state.", "Learned potentials relaxed some other structures of this formula and put them higher, and DFT didn't calculate them, so one may still be lower."]}, "run_times": {"this_property": ["r²SCAN+rVV10 single point with electric field gradients (5 atoms, 675 k-points, 800 eV cutoff): 28 s on 4 vCPUs (AMD EPYC)."]}}